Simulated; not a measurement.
{"formula": "Sc9MgHf2", "space_group": "P4/mmm", "property": "Bader charges", "method": {"name": "r²SCAN, with Bader's analysis of the density", "program": "our DFT code", "known_error": "In our tests on over 100 crystals, our DFT code's and VASP's mean charges of an element differed by 0.01 e in the median, and by about 0.3 e at most, in perchlorates, where our DFT code's match a calculation with all the electrons."}, "notes": ["Sites are numbered by element in the order of the structure's list, and are given only where an element's atoms differ by 0.05 e or more.", "A Bader charge is not an oxidation state: in a salt it's usually smaller, and in an alloy it also counts how the atoms share the space.", "Our own script averages the atoms' charges, and gives any maximum of the density on a bond between two like atoms of a non-metal or metalloid to those atoms.", "Electrons between the atoms, as in an electride, count as an atom's unless the density has a maximum there.", "The values leave out spin–orbit coupling."], "caution": "The crystal's structure or ground state is in some doubt; see the notes after the results.", "structure": {"cell": {"a": 4.611, "c": 13.628}, "sites": [["Sc", "1a", 0, 0, 0], ["Sc", "2e", 0, 0.5, 0.5], ["Sc", "2g", 0, 0, 0.3301], ["Sc", "4i", 0, 0.5, 0.1742], ["Mg", "1c", 0.5, 0.5, 0], ["Hf", "2h", 0.5, 0.5, 0.3359]], "relaxed_in": "r²SCAN", "starting_structure": "a calculated one from the Alexandria database"}, "values": {"mean_charges_e": {"Sc": 0.71, "Mg": -0.91, "Hf": -2.75}, "charges_of_unlike_sites_e": {"Sc1": -0.48, "Sc2": 0.84, "Sc3": 0.95, "Sc4": 0.83}, "mean_basin_volumes_Å3": {"Sc": 18.6, "Mg": 29.8, "Hf": 46.2}}, "ground_state": {"method": "r²SCAN", "program": "our DFT code", "energy_above_hull_meV_per_atom": 89, "magnetic_order": "antiferromagnetic", "kind_of_order_is_decided_in_this_method": false}, "notes_on_the_results": {"notes": ["The remaining notes are on the crystal's structure and ground state.", "The magnetic order is undecided, since the lowest states are too close to rank with confidence. DFT often gives a metal weak moments that the real one lacks, so this one's may not be real."]}, "run_times": {"this_property": ["Our DFT code, r²SCAN single point with Bader charges, 2 runs (24 atoms, 162 k-points, spin-polarised): 2.1 to 3.3 min each on 16 vCPUs (AMD EPYC)."]}}